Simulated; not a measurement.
{"formula": "Hf2Ni2Sn", "space_group": "P4_2/mnm", "property": "optical response and colour of a metal", "method": {"name": "r²SCAN", "program": "dft", "known_error": "In our tests on 21 metals, its reflectance near 633 nm missed the measured one by 4 percentage points in the median, but by 19 to 28 in copper, TiN and AuAl₂, and in an earlier test by 38 in VN."}, "notes": ["The spectrum is that of independent particles, without local fields or spin–orbit coupling. The free electrons' damping isn't calculated, but taken as 0.1 eV. The transitions between bands are smeared by 0.1 eV, and their lifetimes, which would smooth peaks and dips, are left out.", "A reflectance is a flat surface's at normal incidence, and the colour is that of its mirror reflection in daylight. They and ε are means over polarisations. The film is free-standing and has that mean ε, and the sunlight is AM1.5G. The sphere is far smaller than the wavelength, and a value for a range is a mean over photon energy.", "The lowest plasmon is taken as the first energy at which ε₁ rises through zero with an ε₂ under 2, or under 5 if that zero is sharp. The strongest peak of energy loss can lie far higher. Over 8 eV ε₁ often grazes zero, so the plasmon can be many eV wide, and another zero could have counted. Its energy hasn't been tested against measurement."], "values": {"unscreened_plasma_energy_of_free_electrons_eV": 2.41, "least_unscreened_plasma_energy_over_polarisations_eV": 2.18, "polarisation_of_plasmon_and_onset": "along c", "lowest_plasmon_eV": 16.73, "interband_onset_eV": null, "reflectance_percent": {"450 nm": 52, "550 nm": 54, "633 nm": 56, "650 nm": 56}, "permittivity_at_633_nm": {"ε1": 4.9, "ε2": 26}, "interband_ε2": {"0.5 eV": 43, "0.75 eV": 46, "1 eV": 47, "1.25 eV": 34, "1.5 eV": 30, "2 eV": 26, "3 eV": 17, "5 eV": 10}, "colour_CIELAB": {"L*": 79, "a*": 2, "b*": 3, "C*": 3}, "sunlight_absorbed_by_an_opaque_piece_percent": 43, "daylight_through_a_10_nm_film_percent": 19, "width_of_hyperbolic_range_eV": 0.0, "absorption_of_a_small_sphere_in_water_um2_per_um3": {"400 to 700 nm": 12, "700 to 1350 nm": 3.8}, "mean_interband_ε2_from_800_to_2500_nm": 40}, "structure": {"cell": {"a": 7.017, "c": 6.745}, "sites": [["Hf", "4f", 0.1524, 0.1524, 0], ["Hf", "4g", 0.3194, 0.6806, 0], ["Ni", "8j", 0.3734, 0.3734, 0.2145], ["Sn", "4d", 0, 0.5, 0.25]], "relaxed_in": "r²SCAN", "starting_structure": "a calculated one from the Materials Project"}, "ground_state": {"method": "r²SCAN", "program": "dft", "energy_above_hull_meV_per_atom": 30, "magnetic_order": "none"}, "notes_on_the_results": {"notes": ["The free electrons' plasma energy is 2.41 eV (2.2 across c and 2.8 along c). The plasmon is given for light polarised along c, where the crystal conducts best. That polarisation's ε₁ first rises through zero at 0.40 eV, but with an ε₂ of 96 that is too damped to count as a plasmon. The lowest zero that is sharp, or has little loss, is the plasmon at 16.73 eV.", "For light polarised along c, the ε₂ of the transitions between bands is already over 1 at 0.3 eV, the lowest energy that is looked at, so no onset is given. A clear window, in which it stays under 1 just above the plasmon, is looked for only where the plasmon lies under 5 eV.", "At 633 nm, by axis, ε is 8.9 + 31i across c and −3.2 + 18i along c.", "The absorption of a small sphere of it in water has no strong, clear peak between 0.5 and 5 eV, but rises to 50 μm² per μm³ by 5 eV. The sphere's plasmon needs ε₁ near −3.5 and a small ε₂.", "From 0.92 eV to 2.21 eV, ε₁ is negative for one polarisation and positive for another, and that is the widest of several such stretches. But to count as hyperbolic it has to be larger in size than ε₂ in both, and no such range is 0.05 eV wide. Within that stretch it comes nearest at 1.63 eV, where ε is 11 + 27i across c and −9.1 + 24i along c."]}, "run_times": {"this_property": ["r²SCAN single point with independent-particle optics (20 atoms, 180 k-points, 179 empty bands): 61 min on 16 vCPUs (AMD EPYC)."]}}